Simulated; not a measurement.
{"title": "The resistivity that dilute Se adds to Rh", "method": "Plane-wave PAW DFT in our DFT code, at 570 eV with a Fermi–Dirac smearing of 0.1 eV. In a small cell of 64 sites, r²SCAN relaxed each defect from one or more shaken starts with no symmetry, and the lowest end was searched for lower electronic and magnetic states in each functional but LAK, which is run without spin, and only where r²SCAN finds no moment. A moment that gains under 0.01 eV is dropped. That form, and up to two within 0.2 eV of it, were then relaxed with their symmetry held in a large cell of 216 sites at the crystal's own lattice, which chose between them. The resistivity is that of a lone defect in the infinite metal, to all orders in the large cell's self-consistent potential (on 4×4×4 k-points), and is averaged over its equivalent sites and orientations. One at.% is one defect for each 100 of the crystal's atoms. PBEsol, RPBE and LAK take the same structure, scaled to their own volume of the crystal. It's the cold, dilute limit, with no phonons, clusters or Kondo effect, and with no spin–orbit coupling unless that is named.", "our tests": "In our r²SCAN tests on about ten symmetric defects in six good metals, a denser mesh or a smearing of 0.04 eV changed the resistivity by at most 2%, and a cell of half the size by at most 4% (or 5% for one very weak scatterer). On 28 impurities' places, about twice as many fresh starts of the same kinds found nothing lower by more than about 0.01 eV, but other kinds of start often did. The functionals' spread is no bound on the error. Where H, B, C, N, O, F, P, S, Cl or Ar stands for a host atom, it was also searched from farther off that site. That found a lower form or pair at about one site in five, as their records say. Other guests had that search only in a few roomy hosts. About 600 of the searched sites also had a wider search in VASP, which led to a still lower form or pair at about 4% of them, so some of the rest probably have one too.", "lab check": "This method passed its lab check on elemental metals. The main method differed from the measured residual resistivities of 67 solutes and vacancies, in 12 elemental metals, by 30% on average, where our limit for passing is 35%. The 6 vacancies were off by a factor of 1.6 on average (5 too high), and the 12 solutes in cobalt by a factor of 1.6 on average (11 too low). The worst was a magnetic solute, too low by a factor of 4.9 in r²SCAN, but within a quarter in three other functionals. The main method differed from 6 less certain values, among them Ru's only two, by a factor of 2.3 on average. We found no measurement for Rh, Ir or a compound.", "host": {"formula": "Rh", "structure": "fcc", "space group": "Fm-3m (225)", "a, b and c in r²SCAN, Å": [3.802, 3.802, 3.802]}, "defects": [{"defect": "Se on the Rh site", "the added resistivity in the dilute limit, in µΩ·cm per at.%, as a mean over directions": {"r²SCAN": 4.26, "PBEsol": 4.35, "RPBE": 4.35, "LAK": 4.2}, "the methods' range, as % of their mean": 3, "that resistivity from the small cell, in r²SCAN": {"relaxed": 4.24, "with the host's atoms left on their sites": 4.21}, "the relaxed defect, in r²SCAN": {"nearest atoms' distances from it, Å (and those of their sites in the perfect crystal)": ["12 Rh at 2.71 (2.69)"], "largest move of a host atom, Å": 0.03, "swelling of the crystal at a fixed number of sites, Å³, from the stress": 2.8, "Bader charge, e": -0.11}, "search": {"starts": 1}}], "series": ["The resistivity of Se in place of an atom in conductors for wiring", "The resistivity of foreign atoms on the Rh site of Rh"], "structures, in r²SCAN": {"crystal": {"primitive vectors, Å": [[0.0, 1.9011, 1.9011], [1.9011, 0.0, 1.9011], [1.9011, 1.9011, 0.0]], "atoms, Å": ["Rh 0 0 0"], "supercell, in primitive vectors": [[6, 0, 0], [0, 6, 0], [0, 0, 6]]}, "Se on the Rh site": {"place in the crystal, Å": [0.0, 0.0, 0.0], "nearest atoms, from there": ["Se 0 0 0", "Rh 1.919 1.919 0", "Rh -1.919 -1.919 0", "Rh 1.919 0 1.919", "Rh 0 -1.919 1.919", "Rh -1.919 0 -1.919", "Rh 0 1.919 -1.919", "Rh 0 1.919 1.919", "Rh -1.919 0 1.919", "Rh -1.919 1.919 0", "Rh 0 -1.919 -1.919", "Rh 1.919 0 -1.919", "Rh 1.919 -1.919 0", "Rh 0 0 3.799", "Rh 0 3.799 0", "Rh -3.799 0 0", "Rh 3.799 0 0", "Rh 0 -3.799 0", "Rh 0 0 -3.799"]}}, "run_times": ["r²SCAN relaxation of the perfect crystal in our DFT code (1 atoms): 4 s on 8 vCPUs (AMD EPYC).", "r²SCAN relaxations from several starts, without symmetry, in our DFT code (64 atoms): 2,032 s on 16 vCPUs (Intel Xeon).", "r²SCAN search for lower electronic states in our DFT code (64 atoms): 714 s on 16 vCPUs (Intel Xeon).", "PBEsol stresses of the perfect crystal, for its volume, in our DFT code (1 atoms): 6 s on 8 vCPUs (AMD EPYC).", "PBEsol search for lower electronic states in our DFT code (64 atoms): 357 s on 16 vCPUs (Intel Xeon).", "RPBE stresses of the perfect crystal, for its volume, in our DFT code (1 atoms): 6 s on 8 vCPUs (AMD EPYC).", "RPBE search for lower electronic states in our DFT code (64 atoms): 313 s on 16 vCPUs (AMD EPYC 9755).", "r²SCAN relaxation in our DFT code (216 atoms): 197 s on 16 vCPUs (Intel Xeon 6975P-C).", "r²SCAN residual resistivity in our DFT code, 3 runs (64 to 216 atoms): 64 to 419 s each on 16 vCPUs (AMD EPYC, Intel Xeon).", "PBEsol residual resistivity in our DFT code (216 atoms): 853 s on 16 vCPUs (AMD EPYC 9755).", "RPBE residual resistivity in our DFT code (216 atoms): 652 s on 16 vCPUs (Intel Xeon 6975P-C).", "LAK stresses of the perfect crystal, for its volume, in our DFT code (1 atoms): 7 s on 8 vCPUs (AMD EPYC).", "LAK residual resistivity in our DFT code (216 atoms): 765 s on 16 vCPUs (Intel Xeon).", "r²SCAN single point on the perfect supercell in our DFT code, 2 runs (64 to 216 atoms): 8 to 53 s each on 16 vCPUs (AMD EPYC).", "PBEsol single point on the perfect supercell in our DFT code (216 atoms): 42 s on 16 vCPUs (AMD EPYC).", "RPBE single point on the perfect supercell in our DFT code (216 atoms): 40 s on 16 vCPUs (AMD EPYC).", "r²SCAN stresses of the perfect crystal, for its volume, in our DFT code (1 atoms): 9 s on 8 vCPUs (AMD EPYC)."]}